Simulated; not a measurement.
{"formula": "Mn5B6", "space_group": "Cmmm", "property": "surface energy and work function", "of": {"face": "(0 1 0)", "terminations": ["Mn, with B at 0.58 Å and B at 1.55 Å beneath it as cut", "Mn, with B at 0.60 Å and B at 1.63 Å beneath it as cut"]}, "method": {"name": "r²SCAN on a slab", "program": "dft", "known_error": "In our r²SCAN tests on four faces of Fe and Ni, work functions were 0.25 to 1.0 eV too low, and Fe's mean surface energy matched measurement; other magnets' are untested."}, "notes": ["The slab was started in the crystal's magnetic order, and no other was tried at the face.", "The surface stress is rough: in our test on one face of a metal, it went from 0.8 to 1.9 N/m with the mesh and the thickness.", "The moments are sizes, for each element's outermost atoms, however deep those lie. Each is within a sphere whose radius is about 0.4 of its atom's shortest bond, so a change in that bond at the face changes the value by that alone.", "The slab's two sides differ, so its energy and stress are their means, and any pair of numbers is in the order of the terminations.", "The slab is bare and stoichiometric. A learned potential (PET-OMat) chose its cut and starting positions, from which r²SCAN relaxed it, with its middle held. A reconstruction may have been missed, and no other thickness was tried.", "The remaining notes are on the crystal's structure and ground state.", "r²SCAN can give a metal moments that are too large, or that the real one lacks, and can choose the wrong order."], "values": {"mean_surface_energy_J_per_m2": 2.32, "work_function_eV": [3.43, 3.63], "mean_tensile_surface_stress_averaged_over_directions_N_per_m": 0.2, "outer_atoms_move_out_from_slab_middle_A": [{"Mn": 0.03}, {"Mn": 0.06}], "moment_within_spheres_of_topmost_atoms_μB": [{"Mn": 3.16}, {"Mn": 3.24}], "their_moment_within_spheres_in_the_crystal_μB": [{"Mn": 2.26}, {"Mn": 2.3}]}, "structure": {"cell": {"a": 2.944, "b": 20.538, "c": 2.99}, "sites": [["Mn", "2a", 0, 0, 0], ["Mn", "4i", 0, 0.3827, 0], ["Mn", "4j", 0, 0.1957, 0.5], ["B", "4i", 0, 0.2751, 0], ["B", "4j", 0, 0.0889, 0.5], ["B", "4j", 0, 0.4582, 0.5]], "relaxed_in": "r²SCAN", "starting_structure": "a calculated one, made by putting other elements into a structure from the Materials Project or the Crystallography Open Database and relaxing it with the learned potential PET-OMat", "slab": {"atoms": 22, "thickness_A": 20.5, "surface_cell": {"a": 2.94, "b": 2.99, "gamma": 90.0}}}, "ground_state": {"method": "r²SCAN", "program": "dft", "energy_above_hull_meV_per_atom": 17, "magnetic_order": "ferromagnetic"}, "notes_on_the_results": {"notes": ["The cut breaks 45.5 Mn–Mn (2.65 Å) and 22.7 Mn–B (2.19 to 2.21 Å) bonds per nm², for the two new faces together."]}, "run_times": {"this_property": ["The learned potential PET-OMat, first guess at the structure, which DFT may not use (11 atoms): 14 s on 4 vCPUs (AMD EPYC).", "The learned potential PET-OMat, screening and relaxations of candidate slabs, 4 runs: from 45 s (at most 96 atoms, 1 face) to 2.5 min (at most 96 atoms, 14 faces) on 16 vCPUs, summing to 5.1 min.", "r²SCAN relaxation in a fixed cell (66 atoms, 36 k-points, spin-polarised, cell with vacuum, 6 steps): 1.9 min on 16 vCPUs (AMD EPYC).", "r²SCAN single point (66 atoms, 78 k-points, spin-polarised, cell with vacuum): 8 s on one H100 GPU.", "r²SCAN single point (11 atoms, 2,574 k-points, spin-polarised): 82 s on 16 vCPUs (Intel Xeon).", "r²SCAN relaxation in a fixed cell, 2 runs (spin-polarised, cell with vacuum): 29 s (22 atoms, 169 k-points, 5 steps) and 3.5 min (44 atoms, 52 k-points, 6 steps) on 16 vCPUs.", "r²SCAN single point, 3 runs (spin-polarised): from 61 s (11 atoms, 2,508 k-points) to 4.2 min (44 atoms, 114 k-points, cell with vacuum) on 16 vCPUs (Intel Xeon), summing to 6.3 min.", "r²SCAN single point (11 atoms, 2,527 k-points, spin-polarised): 2.4 min on 4 vCPUs (Intel Xeon).", "Together these used 5.2 vCPU-hours and 8 s of an H100.", "These runs were for 3 cuts of its faces together."]}}